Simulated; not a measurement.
{"material": "amorphous SiO₂/largely crystalline HfO₂ with an oxide layer of 75% Ge and 25% Pa", "family": "dipole layers between amorphous silica and largely crystalline hafnia", "design": {"dopant": "Pa", "codopant": "Ge", "share": 75}, "added_cations_1e14_per_cm2": {"Ge": 5.44, "Pa": 1.81}, "method": "Learned potentials made this structure. NEP89 quenched the two films, and PET-MAD relaxed them, and then, with every mass set to 25 u, melted the middle of the stack at 5000 K, held it at 3200 K for 4.5 ps, cooled it to 1400 K in 9 ps and then to 100 K, and relaxed it. r²SCAN at 500 eV (PAW, Γ point, dipole correction) then relaxed it for up to 12 steps, towards 0.12 eV/Å. Atoms tagged 0 stayed where the potentials put them, and those tagged 2 moved as one body. The undoped stacks' and crystalline oxides' values were calculated beforehand in the DFT code, with the same PAW files. A threshold shift is the vacuum step of a blank, which is the same stack with a layer of HfO₂, less this stack's.", "check_against_measurements": "This method missed its check: for six elements, differences between mean shifts were 0.32 V off, where 0.25 was allowed and predicting no change gives 0.44. That supports a large change's direction, and not its size. The other quantities are unchecked. No measured shift was compared for Ge. No measured shift was compared for Pa.", "limits": "There is no silicon channel, gate metal or fixed charge, and the layer was put at the interface by hand. The potentials have no explicit long-range electrostatics. PET-MAD's energies favour large dipoles more than r²SCAN's do, so it probably exaggerates differences between layers. The slab's free faces can set its gap. The melt's height is fixed by an assumed volume for each oxide, which the added thickness mostly repeats.", "note": "This is one small glass. Its step scatters from glass to glass by 0.6 to 1.2 V, depending on the layer, so only the mean of many is a prediction. A state's shares are as the DFT code divides it among the atoms, and another division would give other shares.", "zero_of_the_shifts": "The blank only adds HfO₂ to HfO₂, which should shift nothing, yet its vacuum step lies 0.26 ± 0.05 V from that of the stack with no layer, for an unknown cause. So the zero of these shifts is unsure by about that much, and those from the blank were mostly more negative than the measured ones. This layer's mean shift is negative from the blank and positive from the stack with no layer, so the calculation doesn't show which way it moves a threshold.", "threshold_shift_of_all_cells_V": {"mean": -0.126, "standard_error": 0.066, "cells": 125, "mean_from_the_stack_with_no_layer": 0.135}, "r2SCAN": {"vacuum_step_hafnia_less_silica_eV": -2.023, "slab_gap_eV": 2.885, "highest_filled_state_shares": {"O": 0.94, "Si": 0.0, "Hf": 0.05, "Ge": 0.0, "Pa": 0.01}, "lowest_empty_state_shares": {"O": 0.12, "Si": 0.0, "Hf": 0.01, "Ge": 0.01, "Pa": 0.87}, "threshold_shift_V": 1.025, "largest_force_left_eV_per_angstrom": 0.093, "dopants": {"Ge": {"effective_coordination_number": 4.53, "oxygen_bond_angstrom": 1.799, "share_of_its_oxygens_on_Si": 0.16, "share_of_its_oxygens_on_Hf": 0.68}, "Pa": {"effective_coordination_number": 6.27, "oxygen_bond_angstrom": 2.235, "share_of_its_oxygens_on_Si": 0.0, "share_of_its_oxygens_on_Hf": 0.92}}, "Si_O_Si_bridges": 45, "oxygens_on_one_Si": 6, "O_O_bonds": 0}, "structure_from_the_learned_potentials": {"cell_angstrom": [10.5, 10.5, 29.0], "elements": "O O Si Si Si Si O Si O O O Si O O O O O O O O Si Si Si Si O O O O O O O Si O O O O O O Si O Si O O O Si Si Si Si O O Si Si Si O O O Si O O O O O O Si Si Si O O O O O O Hf O O O Hf O Hf O O Hf Hf O Hf O O O O Hf O Hf Hf O O O O O O O O O O O O O O O O Hf O O Hf Hf O Hf O O O O Hf Hf Hf O Hf Hf Hf Hf O O O O O O Hf O O O O Hf Hf O O Hf O Ge O O O O Pa Ge Ge O Ge O O Ge O O Ge O O O Pa O O O O", "tags": "0100001111100111010100100100001000100110110110111110111110110001001100001121112222212221222111221122212121111112122221121212122112112221121121211111111111111111111111111", "positions_angstrom": [[1.488, 1.186, 6.836], [3.841, 1.578, 9.696], [5.208, 3.607, 6.18], [2.001, 6.512, 8.401], [0.108, 1.765, 7.53], [2.524, 10.424, 6.61], [0.62, 3.766, 10.809], [8.493, 1.013, 11.733], [3.455, 3.337, 11.619], [4.127, 0.762, 12.195], [7.279, 1.913, 11.193], [10.142, 4.735, 7.83], [2.964, 9.984, 8.129], [9.951, 8.308, 9.581], [4.404, 9.579, 10.219], [2.031, 5.073, 16.115], [0.076, 7.246, 5.036], [8.1, 8.645, 13.511], [6.92, 10.474, 6.048], [5.882, 9.345, 12.336], [5.449, 0.636, 6.382], [6.545, 5.991, 6.321], [4.511, 4.544, 11.568], [3.738, 6.014, 6.045], [5.057, 3.62, 7.796], [6.808, 3.856, 9.602], [7.717, 6.801, 5.565], [5.443, 2.107, 5.703], [2.614, 6.814, 5.212], [1.752, 9.341, 5.678], [1.902, 7.186, 9.866], [5.653, 4.68, 8.859], [9.348, 0.839, 7.021], [1.266, 7.563, 7.404], [7.593, 8.063, 10.75], [9.539, 5.99, 7.01], [3.376, 6.123, 7.63], [3.32, 8.732, 12.65], [9.803, 4.707, 10.679], [9.103, 8.836, 6.151], [4.382, 9.689, 11.866], [0.238, 1.71, 9.133], [10.342, 3.314, 7.05], [9.873, 1.786, 11.671], [7.186, 3.511, 11.115], [9.23, 7.217, 5.965], [3.351, 1.79, 11.225], [7.053, 8.228, 12.298], [4.62, 5.151, 10.041], [9.252, 4.552, 9.154], [0.531, 2.158, 10.666], [4.172, 0.146, 9.007], [5.386, 6.109, 13.705], [8.544, 4.252, 11.589], [10.238, 6.187, 11.086], [0.706, 8.443, 11.89], [0.47, 7.539, 10.6], [7.96, 9.428, 8.245], [1.803, 1.386, 11.239], [8.632, 10.313, 10.689], [6.523, 4.466, 5.754], [3.907, 4.44, 5.617], [3.986, 0.092, 5.862], [8.493, 9.019, 9.756], [1.427, 7.761, 5.788], [8.323, 10.082, 6.819], [6.43, 6.812, 12.692], [4.163, 5.59, 12.744], [5.176, 6.732, 5.854], [1.083, 5.178, 8.441], [6.45, 5.825, 7.972], [5.37, 0.556, 8.002], [7.561, 1.788, 19.628], [1.206, 7.457, 14.585], [7.568, 4.311, 22.142], [7.535, 9.097, 18.609], [6.883, 3.908, 15.995], [9.376, 5.695, 20.275], [7.569, 8.092, 23.52], [0.573, 6.845, 21.939], [4.068, 4.317, 22.151], [5.819, 5.428, 22.425], [4.066, 8.095, 23.526], [0.386, 8.201, 17.783], [5.819, 0.183, 22.433], [0.568, 4.316, 22.151], [9.318, 1.546, 23.913], [7.962, 6.284, 18.257], [2.317, 1.551, 23.921], [4.068, 2.847, 23.544], [5.818, 1.548, 23.911], [5.006, 0.736, 16.15], [7.639, 7.271, 19.856], [5.762, 5.374, 17.243], [2.318, 9.243, 23.957], [2.318, 3.995, 23.964], [5.497, 2.62, 16.052], [3.164, 1.293, 17.772], [9.315, 3.991, 23.962], [0.571, 9.57, 22.141], [4.061, 1.598, 21.958], [9.564, 5.525, 16.378], [2.317, 6.801, 23.904], [2.378, 5.928, 20.349], [7.567, 1.593, 21.956], [5.714, 8.059, 19.785], [5.85, 0.882, 18.097], [5.902, 5.615, 20.16], [5.856, 2.925, 20.03], [3.722, 7.461, 19.954], [9.472, 8.262, 20.006], [4.056, 6.846, 21.94], [4.921, 7.138, 16.727], [0.57, 8.093, 23.526], [5.82, 9.239, 23.952], [2.318, 0.189, 22.438], [7.568, 9.566, 22.134], [1.965, 8.45, 19.917], [4.009, 9.674, 19.188], [4.066, 9.57, 22.141], [0.291, 1.84, 19.836], [0.568, 2.846, 23.545], [2.188, 9.755, 18.296], [9.319, 6.796, 23.893], [9.225, 4.72, 18.408], [9.318, 5.427, 22.425], [2.318, 5.433, 22.43], [0.643, 6.602, 16.337], [6.042, 0.3, 20.348], [5.821, 3.993, 23.963], [8.635, 1.095, 17.957], [2.223, 0.619, 20.3], [5.816, 6.799, 23.891], [0.57, 1.598, 21.958], [7.568, 2.844, 23.541], [4.106, 3.839, 18.481], [9.231, 0.402, 20.273], [9.317, 9.236, 23.951], [9.165, 3.05, 19.949], [9.429, 9.639, 18.505], [9.32, 0.183, 22.434], [3.422, 7.073, 17.973], [7.566, 6.84, 21.937], [0.593, 6.936, 19.829], [5.392, 9.017, 17.099], [7.998, 10.124, 14.496], [10.431, 3.025, 17.732], [0.778, 1.659, 15.87], [5.95, 3.963, 12.027], [3.42, 1.192, 15.003], [2.08, 3.682, 17.533], [5.808, 9.644, 18.799], [5.776, 4.429, 18.862], [8.488, 2.768, 15.672], [9.545, 1.64, 16.458], [7.326, 3.63, 18.169], [0.56, 0.406, 18.376], [1.899, 0.421, 15.246], [2.402, 9.608, 16.346], [6.253, 5.028, 14.537], [1.67, 8.59, 13.326], [1.184, 10.192, 13.852], [0.695, 5.55, 18.324], [8.295, 0.816, 13.299], [4.032, 1.695, 19.666], [9.179, 10.362, 15.824], [4.685, 7.081, 14.81], [1.895, 3.06, 19.537], [6.4, 10.454, 15.064]]}, "structure_after_r2SCAN": {"cell_angstrom": [10.5, 10.5, 29.0], "elements": "O O Si Si Si Si O Si O O O Si O O O O O O O O Si Si Si Si O O O O O O O Si O O O O O O Si O Si O O O Si Si Si Si O O Si Si Si O O O Si O O O O O O Si Si Si O O O O O O Hf O O O Hf O Hf O O Hf Hf O Hf O O O O Hf O Hf Hf O O O O O O O O O O O O O O O O Hf O O Hf Hf O Hf O O O O Hf Hf Hf O Hf Hf Hf Hf O O O O O O Hf O O O O Hf Hf O O Hf O Ge O O O O Pa Ge Ge O Ge O O Ge O O Ge O O O Pa O O O O", "tags": "0100001111100111010100100100001000100110110110111110111110110001001100001121112222212221222111221122212121111112122221121212122112112221121121211111111111111111111111111", "positions_angstrom": [[1.488, 1.186, 6.836], [3.83, 1.576, 9.69], [5.208, 3.607, 6.18], [2.001, 6.512, 8.401], [0.108, 1.765, 7.53], [2.524, 10.424, 6.61], [0.635, 3.819, 10.795], [8.527, 1.038, 11.709], [3.474, 3.342, 11.619], [4.131, 0.775, 12.182], [7.274, 1.933, 11.256], [10.142, 4.735, 7.83], [2.964, 9.984, 8.129], [9.988, 8.347, 9.556], [4.434, 9.581, 10.209], [2.138, 5.078, 16.019], [0.076, 7.246, 5.036], [8.103, 8.603, 13.506], [6.92, 10.474, 6.048], [5.947, 9.433, 12.308], [5.449, 0.636, 6.382], [6.545, 5.991, 6.321], [4.518, 4.554, 11.569], [3.738, 6.014, 6.045], [5.057, 3.62, 7.796], [6.799, 3.847, 9.613], [7.717, 6.801, 5.565], [5.443, 2.107, 5.703], [2.614, 6.814, 5.212], [1.752, 9.341, 5.678], [1.918, 7.183, 9.866], [5.653, 4.68, 8.859], [9.348, 0.839, 7.021], [1.266, 7.563, 7.404], [7.638, 8.102, 10.734], [9.539, 5.99, 7.01], [3.376, 6.123, 7.63], [3.389, 8.737, 12.633], [9.801, 4.74, 10.67], [9.103, 8.836, 6.151], [4.428, 9.715, 11.845], [0.25, 1.73, 9.13], [10.342, 3.314, 7.05], [9.865, 1.871, 11.632], [7.189, 3.53, 11.129], [9.23, 7.217, 5.965], [3.351, 1.802, 11.217], [7.067, 8.266, 12.26], [4.626, 5.16, 10.044], [9.245, 4.563, 9.152], [0.547, 2.21, 10.647], [4.172, 0.146, 9.007], [5.364, 6.186, 13.651], [8.543, 4.29, 11.588], [10.223, 6.228, 11.067], [0.736, 8.473, 11.858], [0.486, 7.561, 10.577], [7.96, 9.428, 8.245], [1.799, 1.425, 11.243], [8.671, 10.363, 10.642], [6.523, 4.466, 5.754], [3.907, 4.44, 5.617], [3.986, 0.092, 5.862], [8.531, 9.05, 9.736], [1.427, 7.761, 5.788], [8.323, 10.082, 6.819], [6.35, 6.877, 12.582], [4.14, 5.594, 12.745], [5.176, 6.732, 5.854], [1.083, 5.178, 8.441], [6.45, 5.825, 7.972], [5.37, 0.556, 8.002], [7.598, 1.808, 19.518], [1.257, 7.482, 14.517], [7.615, 4.332, 22.006], [7.567, 9.145, 18.492], [7.002, 4.009, 15.891], [9.433, 5.711, 20.143], [7.616, 8.113, 23.385], [0.62, 6.867, 21.804], [4.116, 4.338, 22.016], [5.866, 5.449, 22.289], [4.114, 8.116, 23.391], [0.465, 8.169, 17.668], [5.866, 0.205, 22.298], [0.616, 4.337, 22.015], [9.365, 1.567, 23.778], [8.028, 6.305, 18.125], [2.365, 1.572, 23.785], [4.115, 2.868, 23.409], [5.866, 1.569, 23.775], [5.083, 0.843, 16.03], [7.674, 7.293, 19.712], [5.761, 5.435, 17.181], [2.366, 9.264, 23.822], [2.366, 4.017, 23.828], [5.638, 2.698, 15.881], [3.195, 1.325, 17.618], [9.362, 4.013, 23.827], [0.618, 9.591, 22.005], [4.108, 1.619, 21.822], [9.615, 5.489, 16.269], [2.364, 6.822, 23.769], [2.437, 5.956, 20.21], [7.614, 1.615, 21.82], [5.726, 8.047, 19.546], [5.872, 0.96, 17.989], [5.952, 5.625, 20.046], [5.906, 2.956, 19.919], [3.745, 7.506, 19.849], [9.513, 8.269, 19.844], [4.104, 6.867, 21.805], [4.949, 7.208, 16.644], [0.618, 8.114, 23.39], [5.868, 9.26, 23.817], [2.366, 0.21, 22.303], [7.616, 9.587, 21.999], [1.996, 8.481, 19.828], [4.048, 9.764, 19.08], [4.114, 9.592, 22.006], [0.339, 1.827, 19.708], [0.615, 2.868, 23.41], [2.237, 9.723, 18.144], [9.367, 6.817, 23.757], [9.278, 4.721, 18.307], [9.366, 5.448, 22.289], [2.365, 5.454, 22.294], [0.703, 6.565, 16.228], [6.085, 0.314, 20.22], [5.869, 4.014, 23.828], [8.675, 1.127, 17.852], [2.262, 0.637, 20.181], [5.864, 6.82, 23.756], [0.617, 1.619, 21.823], [7.616, 2.866, 23.406], [4.146, 3.773, 18.325], [9.285, 0.414, 20.144], [9.364, 9.258, 23.815], [9.211, 3.056, 19.84], [9.466, 9.642, 18.346], [9.367, 0.204, 22.298], [3.394, 7.265, 17.828], [7.614, 6.861, 21.802], [0.645, 6.94, 19.676], [5.407, 9.102, 16.959], [8.069, 10.104, 14.456], [10.474, 2.992, 17.642], [0.845, 1.712, 15.774], [5.961, 4.0, 12.046], [3.472, 1.278, 14.908], [2.102, 3.589, 17.331], [5.841, 9.694, 18.654], [5.792, 4.432, 18.746], [8.568, 2.803, 15.566], [9.601, 1.665, 16.367], [7.373, 3.677, 18.039], [0.612, 0.374, 18.252], [1.962, 0.477, 15.127], [2.431, 9.638, 16.193], [6.303, 5.186, 14.503], [1.728, 8.618, 13.269], [1.24, 10.235, 13.746], [0.769, 5.5, 18.197], [8.438, 0.778, 13.276], [4.061, 1.702, 19.529], [9.255, 10.346, 15.788], [4.671, 7.177, 14.744], [1.976, 3.022, 19.357], [6.488, 10.508, 15.007]]}, "run_times": ["melt and quench of 2 cells with the learned potential PET-MAD, 64 runs (169 atoms): 3,075 to 6,263 s each on 4 vCPUs (AMD EPYC, Intel Xeon).", "r²SCAN relaxation, 128 runs (169 atoms): 196 to 2,552 s each on 16 vCPUs (AMD EPYC, Intel Xeon).", "HSE06 single point, 4 runs (169 atoms): 433 to 587 s each on 16 vCPUs (AMD EPYC)."]}